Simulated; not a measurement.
{"formula": "LaTaRh2Sb2", "space_group": "Pmn2_1", "property": "relaxed structure and formation energy", "method": {"name": "r²SCAN", "program": "dft", "known_error": "On compounds other than oxides and halides in our tests, it missed measured formation enthalpies by 0.06 eV per atom and volumes by 1.6% on average. Its competing phases and elements may have used any of our builds. Put on one zero, their energies agreed within 0.13 meV per atom in nine of ten, but about one magnetic run in fifty ended in another state."}, "notes": ["A learned potential took the relaxation's first steps, and DFT finished it. No distortion of lower symmetry was looked for, except any that an order of spins or orbitals brings, so the crystal may be unstable against one.", "The values with spin–orbit coupling rest on a further run, with no atom moved. All the others leave it out.", "The hull is built from a list of measured and predicted phases of these elements, in the same method. Most of those were relaxed by a learned potential and then loosely by DFT, which in a few left the potential's cell as it was.", "In our tests the cohesive energies of 22 transition metals missed by 0.4 eV per atom on average, and a compound carries its elements' errors in proportion.", "A label such as Rh1 counts that element's sites, in the structure's order.", "Our list of phases has no other structure of this formula, so none was compared."], "caution": "Some of these results are doubtful; see the notes after them.", "structure": {"cell": {"a": 4.483, "b": 9.324, "c": 6.5}, "sites": [["La", "2a", 0, 0.1174, 0], ["Ta", "2a", 0, 0.6126, 0.0055], ["Rh", "2a", 0, 0.3976, 0.2682], ["Rh", "2a", 0, 0.8266, 0.2218], ["Sb", "2a", 0, 0.1513, 0.4961], ["Sb", "2a", 0, 0.6183, 0.5191]], "relaxed_in": "r²SCAN", "before_relaxation": {"source": "a calculated one from the Open Quantum Materials Database", "space_group": "Pmn2_1", "cell": {"a": 4.505, "b": 9.271, "c": 6.51}, "sites": [["La", "2a", 0, 0.1193, 0], ["Ta", "2a", 0, 0.6147, 0.0035], ["Rh", "2a", 0, 0.3961, 0.2668], ["Rh", "2a", 0, 0.8334, 0.2236], ["Sb", "2a", 0, 0.1471, 0.495], ["Sb", "2a", 0, 0.6185, 0.5179]]}}, "values": {"formation_energy_eV_per_atom": -0.855, "energy_above_hull_meV_per_atom": 54, "cohesive_energy_eV_per_atom": 5.5, "band_gap_eV": 0.62, "gap_is_direct": false, "least_direct_gap_eV": 0.81, "density_g_per_cm3": 9.4, "volume_Å3_per_atom": 22.64, "magnetic_order": "none", "formation_energy_with_spin_orbit_eV_per_atom": -0.852, "band_gap_with_spin_orbit_eV": 0.62, "least_direct_gap_with_spin_orbit_eV": 0.79, "dimensions_of_bonding": 3, "is_polar": true, "nearest_neighbours_Å": {"Ta–Rh": 2.44, "Rh–Sb": 2.63, "La–Rh": 2.93}, "neighbours": {"La": "4 Rh (2 at 2.93, 1 at 3.07 and 1 at 3.14 Å) and 6 Sb at 3.24 to 3.36 Å", "Ta": "4 Rh (1 at 2.44, 1 at 2.63 and 2 at 2.72 Å) and 6 Sb at 3.11 to 3.34 Å", "Rh1": "4 Sb (1 at 2.63, 1 at 2.73 and 2 at 2.77 Å), 3 Ta (1 at 2.63 and 2 at 2.72 Å) and 1 La at 3.14 Å", "Rh2": "1 Ta at 2.44 Å, 3 Sb (2 at 2.69 and 1 at 2.74 Å) and 3 La (2 at 2.93 and 1 at 3.07 Å)", "Sb1": "3 Rh (2 at 2.69 and 1 at 2.73 Å), 2 Ta at 3.14 Å and 4 La (1 at 3.24, 1 at 3.29 and 2 at 3.36 Å)", "Sb2": "4 Rh (1 at 2.63, 1 at 2.74 and 2 at 2.77 Å), 4 Ta (2 at 3.11, 1 at 3.16 and 1 at 3.34 Å) and 2 La at 3.33 Å"}, "lowest_mixture_of_other_formulas": [{"formula": "Ta4Rh5Sb5", "space_group": "I-4", "share_of_atoms": 0.368, "formation_energy_eV_per_atom": -0.575, "structure_is_from": "OQMD"}, {"formula": "LaSb", "space_group": "Fm-3m", "share_of_atoms": 0.333, "formation_energy_eV_per_atom": -1.534, "structure_is_from": "the Materials Project"}, {"formula": "TaRh3", "space_group": "Pm-3m", "share_of_atoms": 0.246, "formation_energy_eV_per_atom": -0.649, "structure_is_from": "the Materials Project"}, {"formula": "RhSb2", "space_group": "P2_1/c", "share_of_atoms": 0.053, "formation_energy_eV_per_atom": -0.505, "structure_is_from": "the Materials Project"}], "energy_above_that_mixture_meV_per_atom": 54}, "notes_on_the_results": {"notes": ["With a gap as narrow as this crystal's, r²SCAN can put the wrong valley lowest, as it does in Ge.", "The formation energy is relative to double hcp La, bcc Ta, fcc Rh and rhombohedral Sb.", "No moments survive from a start with parallel spins.", "The band gap is indirect, from the zone-boundary point k = (0, 0.5, 0) to a point near k = (0, 0, 0.43). The least direct gap lies at Γ. Here k is in the reciprocal axes of the conventional cell.", "Without spin–orbit coupling, a narrow gap in r²SCAN of a compound of Sb, Te, Hg or Tl can be too wide as well as too narrow."]}, "run_times": {"relaxation_and_ground_state": ["The learned potential PET-MAD, first guess at the structure, which DFT may not use (12 atoms): 9 s on 4 vCPUs (Intel Xeon).", "r²SCAN single point, 4 runs (12 atoms): from 15 s (48 k-points) to 38 s (192 k-points) on 4 vCPUs, summing to 93 s.", "r²SCAN relaxation (12 atoms, 105 k-points, 6 steps): 15 s on 16 vCPUs (AMD EPYC).", "r²SCAN single point with band energies (12 atoms, 96 k-points, bands at 115 k-points): 16 s on 16 vCPUs (AMD EPYC).", "r²SCAN single point with band energies (12 atoms, 96 k-points, bands at 29 k-points): 38 s on 4 vCPUs (AMD EPYC).", "r²SCAN+SOC single point with band energies (12 atoms, 48 k-points, bands at 15 k-points): 24 s on 16 vCPUs (AMD EPYC).", "Together these used 24 vCPU-minutes."]}}